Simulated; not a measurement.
{"formula": "Ba2AuGaN", "space_group": "P2_1/m", "property": "optical response and colour of a metal", "method": {"name": "r²SCAN+rVV10", "program": "dft", "known_error": "In our tests on 21 metals, its reflectance near 633 nm missed the measured one by 4 percentage points in the median, but by 19 to 28 in copper, TiN and AuAl₂, and in an earlier test by 38 in VN."}, "notes": ["The spectrum is that of independent particles, without local fields or spin–orbit coupling. The free electrons' damping isn't calculated, but taken as 0.1 eV. The transitions between bands are smeared by 0.1 eV, and their lifetimes, which would smooth peaks and dips, are left out.", "A reflectance is a flat surface's at normal incidence, and the colour is that of its mirror reflection in daylight. They and ε are means over polarisations. The film is free-standing and has that mean ε, and the sunlight is AM1.5G. The sphere is far smaller than the wavelength, and a value for a range is a mean over photon energy. The dip is the lowest clear local minimum from 390 to 750 nm, and its place is only rough.", "r²SCAN+rVV10 puts the filled d bands of Au too high, so any transitions from them begin too low, in a true metal by some tenths of an eV.", "The lowest plasmon is taken as the first energy at which ε₁ rises through zero with an ε₂ under 2, or under 5 if that zero is sharp. The strongest peak of energy loss can lie far higher. Over 8 eV ε₁ often grazes zero, so the plasmon can be many eV wide, and another zero could have counted. Its energy hasn't been tested against measurement."], "values": {"unscreened_plasma_energy_of_free_electrons_eV": 2.67, "least_unscreened_plasma_energy_over_polarisations_eV": 1.26, "polarisation_of_plasmon_and_onset": "in the direction in which the crystal conducts best", "lowest_plasmon_eV": 9.04, "interband_onset_eV": null, "reflectance_percent": {"450 nm": 32, "550 nm": 27, "633 nm": 32, "650 nm": 32}, "permittivity_at_633_nm": {"ε1": 3.0, "ε2": 5.4}, "dip_in_reflectance": {"wavelength_nm": 550, "reflectance_percent": 27}, "interband_ε2": {"0.5 eV": 40, "0.75 eV": 21, "1 eV": 14, "1.25 eV": 9.9, "1.5 eV": 6.5, "2 eV": 5.3, "3 eV": 7.2, "5 eV": 5.0}, "colour_CIELAB": {"L*": 60, "a*": 5, "b*": -5, "C*": 7}, "sunlight_absorbed_by_an_opaque_piece_percent": 59, "daylight_through_a_10_nm_film_percent": 56, "width_of_hyperbolic_range_eV": 0.0, "absorption_of_a_small_sphere_in_water_um2_per_um3": {"400 to 700 nm": 20, "700 to 1350 nm": 12}, "mean_interband_ε2_from_800_to_2500_nm": 17}, "structure": {"cell": {"a": 7.347, "b": 4.368, "c": 8.726, "beta": 110.56}, "sites": [["Ba", "2e", 0.1698, 0.25, 0.3835], ["Ba", "2e", 0.2099, 0.25, 0.9605], ["Au", "2e", 0.648, 0.25, 0.3042], ["Ga", "2e", 0.5546, 0.25, 0.7156], ["N", "2e", 0.8233, 0.25, 0.8352]], "relaxed_in": "r²SCAN+rVV10", "starting_structure": "a calculated one from the Alexandria database"}, "ground_state": {"method": "r²SCAN+rVV10", "program": "dft", "energy_above_hull_meV_per_atom": 57, "magnetic_order": "none"}, "notes_on_the_results": {"notes": ["The free electrons' plasma energy is 2.67 eV (3.8 along b, 2.3 along a and 1.3 perpendicular to the ab plane). The plasmon is given for light polarised in the direction in which the crystal conducts best. That polarisation's ε₁ first rises through zero at 2.14 eV, but with an ε₂ of 4.0 that is too damped to count as a plasmon. With such a loss a zero counts only if its width is under a fifth of its energy, and this one's width is 0.69 eV. The lowest zero that is sharp, or has little loss, is the plasmon at 9.04 eV.", "Up to 8 eV, the mean ε₂ of the transitions between bands has a local peak of 7.7 at 2.7 eV. For light polarised in the direction in which the crystal conducts best, the ε₂ of the transitions between bands is already over 1 at 0.3 eV, the lowest energy that is looked at, so no onset is given. A clear window, in which it stays under 1 just above the plasmon, is looked for only where the plasmon lies under 5 eV.", "At 633 nm, by axis, ε is −1.6 + 4.6i along b, 3.9 + 7.1i nearly perpendicular to the ab plane and 6.9 + 4.5i at 3° from a. Depending on the polarisation, the reflectance runs from 25 to 40%, a contrast of 14 points by the unrounded values.", "Between 0.5 and 5 eV, a small sphere of it in water absorbs with its most prominent peak at 2.04 eV, where its cross-section for each volume is 21 μm² per μm³ and ε is −1.0 + 4.3i for the polarisation that absorbs most. By 5 eV that cross-section has risen further, to 52. The sphere's plasmon needs ε₁ near −3.5 and a small ε₂.", "From 5.49 eV to 8 eV, the highest that is looked at, ε₁ is negative for one polarisation and positive for another, and that is the widest of several such stretches. But to count as hyperbolic it has to be larger in size than ε₂ in both, and no such range is 0.05 eV wide. Within that stretch it comes nearest at 6.14 eV, where ε is −1.2 + 4.4i nearly perpendicular to the bc plane and 0.89 + 3.3i at 4° from c."]}, "run_times": {"this_property": ["r²SCAN+rVV10 single point with independent-particle optics (10 atoms, 240 k-points, 120-point k-mesh for the optics, 151 bands, k·p interpolation between the k-points): 41 s on 16 vCPUs (AMD EPYC)."]}}